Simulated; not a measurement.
{"formula": "MgFeF6", "space_group": "P-1", "property": "lattice thermal conductivity", "of": {"temperature_K": 600}, "method": {"name": "the phonons' Boltzmann equation with three-phonon, four-phonon and isotope scattering but none by spins, and wave-like tunnelling between branches, on forces from r²SCAN+U", "program": "The DFT code, phono3py 4.13 and FourPhonon 1.3, with our own scripts for the force constants", "known_error": "In our tests near 300 K, some in PBEsol, crystals that were too anharmonic for this method or had imaginary modes came out at 0.3 to 4 times the measured value."}, "notes": ["The crystal is taken as perfectly ordered, and any mixing of its elements on one kind of site, as in a solid solution, would usually lower the conductivity, and greatly if their masses differ widely.", "The forces are those of the antiferromagnetic state that was calculated, at 0 K. Heat that the spins carry is left out, and so is their scattering of phonons. That scattering would lower the lattice's part, above all where the spins are disordered. In our test at 300 K, MnF₂, MnO and MnTe, and NiO and Fe₂O₃ with a U, came out at 0.7 to 1.4 times their measured conductivities, but Cr₂O₃ at 3.4 times.", "An element's sites are numbered in the order in which the structure lists them.", "Wavevectors q are in the reciprocal axes of the conventional cell.", "The remaining notes are on the crystal's structure and ground state.", "In our tests on five chlorides and bromides, the gap in r²SCAN with a U was up to 1.5 eV too narrow. We have tested no fluoride, whose gap may be several eV too narrow.", "r²SCAN+U can choose the wrong magnetic order, or give one to a crystal that really has none.", "With a U, an order of the d orbitals can distort a crystal far more than it really does."], "caution": "Some of these results are doubtful; see the notes after them.", "values": {"conductivity_W_per_m_K": null}, "structure": {"cell": {"a": 4.94, "b": 4.984, "c": 5.225, "alpha": 63.48, "beta": 62.36, "gamma": 61.61}, "sites": [["Mg", "1a", 0, 0, 0], ["Fe", "1h", 0.5, 0.5, 0.5], ["F", "2i", 0.1473, 0.3828, 0.7374], ["F", "2i", 0.2539, 0.862, 0.2518], ["F", "2i", 0.3889, 0.7343, 0.7356]], "relaxed_in": "r²SCAN+U (U = 2.5 eV on Fe)", "starting_structure": "a calculated one from the Materials Project"}, "ground_state": {"method": "r²SCAN+U", "program": "dft", "energy_above_hull_meV_per_atom": 23, "magnetic_order": "antiferromagnetic"}, "notes_on_the_results": {"notes": ["The conductivity isn't settled, since at 600 K the calculated widths of its phonons are on average 9.4% of their frequencies, and we trust this perturbation theory only up to 8%. The fitted force constants give no imaginary phonon.", "The solution itself came to 2.46 W/(m K), as a mean over directions. That and the figures below may be far off, and count as no values. In our tests, crystals that were too anharmonic mostly came out at 0.4 to 0.9 times their measured conductivities, but CuI at 4 times. The force constants were fitted to the forces in 86 randomly displaced supercells, with Born charges found by perturbation theory with PBEsol+U, on the crystal as relaxed in that, with a U of 3.5 eV on Fe.", "By direction, the solution came to 2.43 W/(m K) along a, 2.11 along b and 2.88 along c, and its principal values are 2.09, 2.30 and 3.00. The lowest lies 15° from b.", "The heat capacity is 3.27 MJ/(m³ K). In displacements as large as classical thermal motion's, the cubic forces are 28% of the harmonic ones. The strongest bonds set that figure, which says little of a loosely held atom. Over all the modes, most of which carry little heat, the phonons' widths are on average 9.4% of their frequencies. Four-phonon collisions make 22% of the scattering of those that carry the heat.", "Half of the heat is carried by phonons below 73 cm⁻¹, and nine tenths below 336, in a spectrum that reaches 692. Half is carried by free paths of over 4.8 nm, in modes that hold 1.8% of the heat capacity. Half is carried by phonons that are faster than 2.9 km/s, and half by those that live longer than 1.6 ps. These medians follow whichever modes still carry the heat, so more scattering can raise them.", "By frequency, in steps of 50 cm⁻¹ from zero, the shares of the heat are 30, 39, 7, 4, 3, 4, 3, 3 and 3%, with 4% above 450. By branch, counted from the lowest at each wavevector, the first 6 carry 31, 27, 15, 1, 2 and 2%, and the other 18 together 22%.", "These are the 8 modes with the largest shares of the heat on this mesh of 1,331 wavevectors, each with its number of equivalent wavevectors, its frequency, speed and lifetime, and their joint share: branch 3 at q = (0, 0, 1/11), ×2, 36 cm⁻¹, 5.2 km/s, 9.2 ps, 1.6%; branch 1 at q = (0, 1/11, 0), ×2, 25 cm⁻¹, 4.9 km/s, 9.0 ps, 1.5%; branch 1 at q = (1/11, 1/11, 1/11), ×2, 28 cm⁻¹, 5.2 km/s, 7.2 ps, 1.4%; branch 3 at q = (1/11, 1/11, 1/11), ×2, 33 cm⁻¹, 5.7 km/s, 5.7 ps, 1.3%; branch 2 at q = (0, 1/11, 0), ×2, 28 cm⁻¹, 4.9 km/s, 7.2 ps, 1.1%; branch 1 at q = (1/11, 0, 0), ×2, 26 cm⁻¹, 4.5 km/s, 7.8 ps, 1.1%; branch 1 at q = (0, 1/11, 1/11), ×2, 17 cm⁻¹, 2.6 km/s, 22 ps, 0.9%; branch 2 at q = (1/11, 1/11, 1/11), ×2, 30 cm⁻¹, 5.0 km/s, 4.9 ps, 0.9%. The modes nearest Γ also stand for the longer waves that the mesh misses, so their shares, and those of the lowest frequencies, depend on the mesh. The four-phonon rates are sampled at random, so the lifetime and share of a mode that is scattered mostly that way can be far off.", "It would be 22% higher without four-phonon scattering, the same with one isotope of each element, and 1% lower by relaxation times, which treat every collision as resisting the flow. Tunnelling between modes gives 29% of it, or 0.71 W/(m K), which is left out of the shares of the heat above. Our own correction for the longest sound waves, which phono3py's mesh samples poorly, gives 7% of the conductivity. In grains of 100 nm, whose walls scatter every phonon, it is 2.30 W/(m K), or 93% as much. That includes 0.71 W/(m K) of tunnelling, which was calculated again with the walls' scattering added to the modes' widths. Of the heat in those grains, tunnelling aside, half is carried below 77 cm⁻¹ and nine tenths below 362, and the lowest three branches carry 70%. With tunnelling, the conductivity within such a grain is 2.28 W/(m K) along a, 1.97 along b and 2.66 along c. Tunnelling isn't calculated again for the mean values without four-phonon scattering and with one isotope of each element, but is held at 0.71 W/(m K).", "By the fitted force constants, the lowest optical mode at Γ is 117 cm⁻¹, with 100% of its kinetic energy on F (49% on F1 and 38% on F3); and the lowest mode of the waves that double the cell, at q = (0, 1/2, 1/2), is 72 cm⁻¹, with 56% of its kinetic energy on F (29% on F2 and 18% on F1), 31% on Fe and 13% on Mg. A mode can be low because its atoms are heavy, so these shares needn't show which atom is held most loosely.", "At 600 K its phonons are strongly damped. Heat then also shifts their frequencies, which is left out, and can change the value by a third or more.", "A separate calculation of its harmonic spectrum, by frozen waves, found no imaginary mode at its own wavevectors.", "The remaining notes are on the crystal's structure and ground state.", "The crystal's relaxation began in space group R-3 with 8 atoms in the primitive cell, and didn't keep that symmetry."]}, "run_times": {"this_property": ["Drawing of randomly displaced supercells: 2 s on 4 vCPUs (AMD EPYC).", "r²SCAN+U single point, 90 runs (spin-polarised): from 13 s (48 atoms, 12 k-points) to 2.1 min (80 atoms, 18 k-points) on 16 vCPUs (AMD EPYC), summing to 62 min.", "PBEsol+U single point, 4 runs (16 atoms, spin-polarised): from 6 s (24 k-points, light settings) to 18 s (60 k-points) on 4 vCPUs (AMD EPYC), summing to 42 s.", "PBEsol+U single point, 2 runs (16 atoms, spin-polarised): 13 s (192 k-points) and 15 s (200 k-points) on 16 vCPUs (AMD EPYC).", "PBEsol+U search for the lowest filling of the orbitals, 2 runs (16 atoms, 18 k-points, spin-polarised, light settings): 5 to 10 s each on 4 vCPUs (AMD EPYC).", "PBEsol+U relaxation (16 atoms, 96 k-points, spin-polarised, 8 steps): 25 s on 16 vCPUs (AMD EPYC).", "PBEsol+U single point with band energies, 2 runs (16 atoms, 200 k-points, spin-polarised): 16 s (bands at 22 k-points) and 20 s (bands at 306 k-points) on 16 vCPUs (AMD EPYC).", "PBEsol+U DFPT permittivity and Born charges with their ground state (16 atoms, 200 k-points, further k-points of its own for the field's response, spin-polarised): 46 s on 16 vCPUs (AMD EPYC).", "phono3py and FourPhonon, phonon Boltzmann transport with three-phonon scattering and randomly sampled four-phonon processes, after a fit of force constants to given forces (8 atoms, 1,331 three-phonon q-points): 8.5 min on 16 vCPUs (Intel Xeon).", "Together these used 19 vCPU-hours."]}}